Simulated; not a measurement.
{"formula": "In2Se3", "space_group": "R-3c", "property": "band gap", "method": {"name": "HSE06, without phonons or spin–orbit coupling, but for the values that name the coupling", "program": "dft", "known_error": "In our tests on 27 semiconductors to which it gave under 1 eV, HSE06 missed the measured gap by 0.2 eV on average."}, "notes": ["HSE06's band edges were sought on its k-mesh, at points where the ground state's bands lie at or near their edges, and where its own levels pointed to a narrower gap. So a place that symmetry doesn't fix is usually taken from those bands, and is only rough.", "The change that spin–orbit coupling makes to the gap is from HSE06 made self-consistent with it.", "Coordinates of k are in the reciprocal axes of the conventional cell."], "caution": "The crystal's structure or ground state is in some doubt; see the notes after the results.", "structure": {"cell": {"a": 6.906, "c": 18.523}, "sites": [["In", "12c", 0, 0, 0.1454], ["Se", "18e", 0.2989, 0, 0.25]], "relaxed_in": "r²SCAN+rVV10", "starting_structure": "a calculated one from the Open Quantum Materials Database"}, "values": {"band_gap_eV": 0.11, "gap_type": "indirect", "valence_top_at": "near k = (0.16, 0.17, 0.01)", "conduction_bottom_at": "Γ", "least_direct_gap_eV": 0.34, "least_direct_gap_at": "Γ", "band_gap_with_spin_orbit_eV": 0.08, "least_direct_gap_with_spin_orbit_eV": 0.27}, "measured": ["Measured on In2Se3 (alpha (3R), rhombohedral layered, R3m): band gap 1.25 eV (300 K, scanning tunnelling spectroscopy).", "Measured on In2Se3 (phase not stated): band gap 1.25 eV (298 K).", "Measured on In2Se3 (phase not stated): smallest direct gap 1.42 eV (direct)."], "ground_state": {"method": "r²SCAN+rVV10", "program": "dft", "energy_above_hull_meV_per_atom": 23, "band_gap_eV": 0.0, "magnetic_order": "none"}, "notes_on_the_results": {"notes": ["At their nearest, the two edges' k-points lie 0.30 Å⁻¹ apart.", "The remaining notes are on the crystal's structure and ground state.", "The crystal lies 23 meV per atom above another structure of this formula, one built by analogy with a form of In₂S₃, in space group I4_1/amd.", "Another structure of this formula, a measured one (COD 2106380) in space group P6_1, lies 18 meV per atom below the crystal.", "The ground state's bands, in r²SCAN+rVV10, touch or overlap only slightly, and that functional can close a real gap."]}, "run_times": {"this_property": ["HSE06 single point with band energies, 6 runs (10 atoms): from 26 s (50 k-points, bands at 3 k-points) to 52 s (4×4×4 k-mesh, bands at 3 k-points) on 16 vCPUs, summing to 3.8 min.", "r²SCAN+SOC single point with band energies (10 atoms, 5×5×5 k-mesh, with a search for the band edges over many further k-points): 13 s on 16 vCPUs (AMD EPYC).", "HSE06+SOC single point with band energies, 4 runs (10 atoms, 50 k-points): from 2.4 min (bands at 1 k-point) to 3.5 min (bands at 3 k-points) on 32 vCPUs (AMD EPYC), summing to 12 min.", "r²SCAN single point, 2 runs (10 atoms): 8 s (50 k-points) and 11 s (7×7×7 k-mesh) on 4 vCPUs (AMD EPYC).", "r²SCAN single point with band energies, 2 runs (10 atoms, 6×6×6 k-mesh): 11 s (bands at 111 k-points) and 22 s (bands at 361 k-points) on 16 vCPUs.", "r²SCAN single point with band energies, 2 runs (10 atoms, 6×6×6 k-mesh): 14 s (bands at 18 k-points) and 16 s (bands at 15 k-points) on 4 vCPUs (AMD EPYC).", "Together these used 7.7 vCPU-hours."]}}